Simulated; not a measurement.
{"series": "added X (11.2 per nm², or 6 for each (1×1) cell of the unreconstructed face), on bare 4H-SiC(11-20)", "what_changes": "the halogen X", "about": "These values are gathered from the members' own records, and the series may have further members that aren't given here. A pair of members is compared in the methods that have both. The methods disagree on it if two put it in opposite orders, each by more than any stated margin, and it's otherwise too close to tell if one is within that margin. Signs are counted likewise. A percentage is null where the mean size is within the margin. Agreement between methods doesn't show that they're right.", "quantities": [{"quantity": "the mean energy of 1/2 X₂(g) → X(surface), in eV", "methods_and_checks": ["r²SCAN+rVV10, on the lowest structures that a search on learned potentials and DFT's relaxations found. A mean or a change counts from the starting surface. RPBE, rev-vdW-DF2 and HSE06 are single points on the r²SCAN+rVV10 structures and lattice, and of those only rev-vdW-DF2 has dispersion. The cell keeps the untreated lattice, so a modified layer can be strained. Energies have no zero-point, thermal or spin–orbit terms, and none is a barrier. Against measurements, r²SCAN+rVV10 overbound atoms on metals by a mean 12% of their bonds (28% for halogens), where RPBE erred by 5%, and its shifts of levels were off by 38%. Both missed our marks. No binding energy was checked on a semiconductor."], "members": [{"member": "F", "note": "Back bonds broken in the cell: 9. Added atoms that lie beneath a neighbour: 0. Atoms other than H, N, O, S and halogens that lie over 1.2 Å from the starting places that they best match: 2 C (up to 2.5 Å) and 2 Si (up to 4.5 Å; 1 lifted by over 1.5 Å, and at most 2.0). New bonds among the surface's own atoms: 4 C–C, 1 Si–Si and 3 C–Si.", "r²SCAN+rVV10": -4.61, "RPBE": -4.08, "rev-vdW-DF2": -4.37, "HSE06": -4.44}, {"member": "Cl", "note": "Back bonds broken in the cell: 11. Added atoms that lie beneath a neighbour: 0. Atoms other than H, N, O, S and halogens that lie over 1.2 Å from the starting places that they best match: 4 C (up to 5.0 Å; 1 lifted by over 1.5 Å, and at most 1.5) and 2 Si (up to 5.0 Å; 2 lifted by over 1.5 Å, and at most 3.5). New bonds among the surface's own atoms: 4 C–C and 2 C–Si.", "r²SCAN+rVV10": -2.03, "RPBE": -1.57, "rev-vdW-DF2": -1.88, "HSE06": -1.79}, {"member": "Br", "note": "Back bonds broken in the cell: 14. Added atoms that lie beneath a neighbour: 0. Atoms other than H, N, O, S and halogens that lie over 1.2 Å from the starting places that they best match: 4 C (up to 4.1 Å; 1 lifted by over 1.5 Å, and at most 1.5) and 3 Si (up to 5.7 Å; 2 lifted by over 1.5 Å, and at most 3.5). New bonds among the surface's own atoms: 4 C–Si and 4 C–C.", "r²SCAN+rVV10": -1.49, "RPBE": -1.0, "rev-vdW-DF2": -1.37, "HSE06": -1.22}, {"member": "I", "note": "Back bonds broken in the cell: 14. Added atoms that lie beneath a neighbour: 0. Atoms other than H, N, O, S and halogens that lie over 1.2 Å from the starting places that they best match: 4 C (up to 4.1 Å; 1 lifted by over 1.5 Å, and at most 1.6) and 3 Si (up to 5.8 Å; 2 lifted by over 1.5 Å, and at most 3.6). New bonds among the surface's own atoms: 4 C–Si and 4 C–C.", "r²SCAN+rVV10": -0.75, "RPBE": -0.2, "rev-vdW-DF2": -0.71, "HSE06": -0.45}], "agreement": {"margin": 0.03, "all methods": {"on_each_member's_sign": {"agree": 4, "disagree": 0}, "on_each_pair's_order": {"agree": 6, "disagree": 0}}, "RPBE against r²SCAN+rVV10": {"on_each_member's_sign": {"agree": 4, "disagree": 0}, "on_each_pair's_order": {"agree": 6, "disagree": 0}, "mean_difference": 0.508, "mean_absolute_difference_as_percent_of_the_mean_size": 22.9, "mean_absolute_difference_in_changes_between_members_as_percent_of_their_mean_size": 2.6}, "rev-vdW-DF2 against r²SCAN+rVV10": {"on_each_member's_sign": {"agree": 4, "disagree": 0}, "on_each_pair's_order": {"agree": 6, "disagree": 0}, "mean_difference": 0.138, "mean_absolute_difference_as_percent_of_the_mean_size": 6.2, "mean_absolute_difference_in_changes_between_members_as_percent_of_their_mean_size": 5.2}, "HSE06 against r²SCAN+rVV10": {"on_each_member's_sign": {"agree": 4, "disagree": 0}, "on_each_pair's_order": {"agree": 6, "disagree": 0}, "mean_difference": 0.245, "mean_absolute_difference_as_percent_of_the_mean_size": 11.0, "mean_absolute_difference_in_changes_between_members_as_percent_of_their_mean_size": 3.5}}}, {"quantity": "the rise of the vacuum level over the slab's inside, in eV", "methods_and_checks": ["r²SCAN+rVV10, on the lowest structures that a search on learned potentials and DFT's relaxations found. A mean or a change counts from the starting surface. RPBE, rev-vdW-DF2 and HSE06 are single points on the r²SCAN+rVV10 structures and lattice, and of those only rev-vdW-DF2 has dispersion. The cell keeps the untreated lattice, so a modified layer can be strained. Energies have no zero-point, thermal or spin–orbit terms, and none is a barrier. Against measurements, r²SCAN+rVV10 overbound atoms on metals by a mean 12% of their bonds (28% for halogens), where RPBE erred by 5%, and its shifts of levels were off by 38%. Both missed our marks. No binding energy was checked on a semiconductor. A rebuilt layer's shift of levels depends on the structure that its search ended in, which all the methods share. In 76 such layers a second search moved it by a mean 22% (0.24 eV) in r²SCAN+rVV10, and by up to 2 eV, with a change of sign. It moved 78 plain overlayers' shifts by a mean 4%, and seven of those by 0.05 to 0.5 eV."], "members": [{"member": "F", "r²SCAN+rVV10": 1.37, "RPBE": 1.33, "rev-vdW-DF2": 1.3, "HSE06": 1.54}, {"member": "Cl", "r²SCAN+rVV10": 0.04, "RPBE": 0.11, "rev-vdW-DF2": 0.02, "HSE06": 0.13}, {"member": "Br", "r²SCAN+rVV10": 0.25, "RPBE": 0.25, "rev-vdW-DF2": 0.17, "HSE06": 0.3}, {"member": "I", "r²SCAN+rVV10": 0.03, "RPBE": 0.01, "rev-vdW-DF2": -0.06, "HSE06": 0.08}], "agreement": {"margin": 0.03, "all methods": {"on_each_member's_sign": {"agree": 2, "disagree": 1, "too_close_to_tell": 1}, "on_each_pair's_order": {"agree": 5, "disagree": 0, "too_close_to_tell": 1}}, "RPBE against r²SCAN+rVV10": {"on_each_member's_sign": {"agree": 3, "disagree": 0, "too_close_to_tell": 1}, "on_each_pair's_order": {"agree": 5, "disagree": 0, "too_close_to_tell": 1}, "mean_difference": 0.0025, "mean_absolute_difference_as_percent_of_the_mean_size": 7.7, "mean_absolute_difference_in_changes_between_members_as_percent_of_their_mean_size": 8.3}, "rev-vdW-DF2 against r²SCAN+rVV10": {"on_each_member's_sign": {"agree": 2, "disagree": 0, "too_close_to_tell": 2}, "on_each_pair's_order": {"agree": 5, "disagree": 0, "too_close_to_tell": 1}, "mean_difference": -0.065, "mean_absolute_difference_as_percent_of_the_mean_size": 15.4, "mean_absolute_difference_in_changes_between_members_as_percent_of_their_mean_size": 5.2}, "HSE06 against r²SCAN+rVV10": {"on_each_member's_sign": {"agree": 3, "disagree": 0, "too_close_to_tell": 1}, "on_each_pair's_order": {"agree": 5, "disagree": 0, "too_close_to_tell": 1}, "mean_difference": 0.09, "mean_absolute_difference_as_percent_of_the_mean_size": 21.3, "mean_absolute_difference_in_changes_between_members_as_percent_of_their_mean_size": 9.5}}}, {"quantity": "the energy to take off SiX₃(g), in eV", "methods_and_checks": ["r²SCAN+rVV10. Each value is one local removal from the lowest structure that a search found, with ligands from within 5 Å. What stays behind was only relaxed, so a value is an upper bound, and can jump by several eV between members with the atom that was within reach and how well its hole heals. All the methods share those structures, so their agreement doesn't make such a jump a trend in etching. None has been checked against a measurement. RPBE, rev-vdW-DF2 and HSE06 are single points on the r²SCAN+rVV10 structures and lattice, and of those only rev-vdW-DF2 has dispersion. The cell keeps the untreated lattice, so a modified layer can be strained. Energies have no zero-point, thermal or spin–orbit terms, and none is a barrier."], "members": [{"member": "F", "note": "Bonds cut: 1 C–Si. It had 3 of its 3 ligands already.", "r²SCAN+rVV10": 3.98, "RPBE": 2.86, "rev-vdW-DF2": 3.79, "HSE06": 3.58}, {"member": "Cl", "note": "Bonds cut: 1 C–Si. It had 3 of its 3 ligands already.", "r²SCAN+rVV10": 2.67, "RPBE": 1.64, "rev-vdW-DF2": 2.68, "HSE06": 2.1}, {"member": "Br", "note": "Bonds cut: 1 C–Si. It had 3 of its 3 ligands already.", "r²SCAN+rVV10": 3.01, "RPBE": 1.59, "rev-vdW-DF2": 2.96, "HSE06": 2.26}, {"member": "I", "note": "Bonds cut: 1 C–Si. It had 3 of its 3 ligands already.", "r²SCAN+rVV10": 2.36, "RPBE": 0.33, "rev-vdW-DF2": 2.29, "HSE06": 1.34}], "agreement": {"margin": 0.03, "all methods": {"on_each_member's_sign": {"agree": 4, "disagree": 0}, "on_each_pair's_order": {"agree": 5, "disagree": 1}}, "RPBE against r²SCAN+rVV10": {"on_each_member's_sign": {"agree": 4, "disagree": 0}, "on_each_pair's_order": {"agree": 5, "disagree": 1}, "mean_difference": -1.4, "mean_absolute_difference_as_percent_of_the_mean_size": 46.6, "mean_absolute_difference_in_changes_between_members_as_percent_of_their_mean_size": 63.5}, "rev-vdW-DF2 against r²SCAN+rVV10": {"on_each_member's_sign": {"agree": 4, "disagree": 0}, "on_each_pair's_order": {"agree": 6, "disagree": 0}, "mean_difference": -0.075, "mean_absolute_difference_as_percent_of_the_mean_size": 2.7, "mean_absolute_difference_in_changes_between_members_as_percent_of_their_mean_size": 11.9}, "HSE06 against r²SCAN+rVV10": {"on_each_member's_sign": {"agree": 4, "disagree": 0}, "on_each_pair's_order": {"agree": 6, "disagree": 0}, "mean_difference": -0.685, "mean_absolute_difference_as_percent_of_the_mean_size": 22.8, "mean_absolute_difference_in_changes_between_members_as_percent_of_their_mean_size": 39.2}}}, {"quantity": "the energy to take off SiX₄(g), in eV", "methods_and_checks": ["r²SCAN+rVV10. Each value is one local removal from the lowest structure that a search found, with ligands from within 5 Å. What stays behind was only relaxed, so a value is an upper bound, and can jump by several eV between members with the atom that was within reach and how well its hole heals. All the methods share those structures, so their agreement doesn't make such a jump a trend in etching. None has been checked against a measurement. RPBE, rev-vdW-DF2 and HSE06 are single points on the r²SCAN+rVV10 structures and lattice, and of those only rev-vdW-DF2 has dispersion. The cell keeps the untreated lattice, so a modified layer can be strained. Energies have no zero-point, thermal or spin–orbit terms, and none is a barrier."], "members": [{"member": "F", "note": "Bonds cut: 1 C–Si and 1 Si–F. It had 3 of its 4 ligands, and took 1 from other atoms.", "r²SCAN+rVV10": 3.33, "RPBE": 2.11, "rev-vdW-DF2": 2.98, "HSE06": 2.82}, {"member": "Cl", "note": "Bonds cut: 2 Si–Cl and 1 C–Si. It had 3 of its 4 ligands, and took 1 from other atoms.", "r²SCAN+rVV10": 1.87, "RPBE": 0.25, "rev-vdW-DF2": 1.84, "HSE06": 1.12}, {"member": "Br", "note": "Bonds cut: 1 C–Si and 1 Si–Br. It had 3 of its 4 ligands, and took 1 from other atoms.", "r²SCAN+rVV10": 1.75, "RPBE": -0.4, "rev-vdW-DF2": 1.61, "HSE06": 0.59}, {"member": "I", "note": "Bonds cut: 1 C–Si and 1 Si–I. It had 3 of its 4 ligands, and took 1 from other atoms. With the rest in its lowest known form it would be 0.07 eV in r²SCAN+rVV10.", "r²SCAN+rVV10": 0.68, "RPBE": -2.11, "rev-vdW-DF2": 0.65, "HSE06": -0.75}], "agreement": {"margin": 0.03, "all methods": {"on_each_member's_sign": {"agree": 2, "disagree": 2}, "on_each_pair's_order": {"agree": 6, "disagree": 0}}, "RPBE against r²SCAN+rVV10": {"on_each_member's_sign": {"agree": 2, "disagree": 2}, "on_each_pair's_order": {"agree": 6, "disagree": 0}, "mean_difference": -1.95, "mean_absolute_difference_as_percent_of_the_mean_size": 102.0, "mean_absolute_difference_in_changes_between_members_as_percent_of_their_mean_size": 64.9}, "rev-vdW-DF2 against r²SCAN+rVV10": {"on_each_member's_sign": {"agree": 4, "disagree": 0}, "on_each_pair's_order": {"agree": 6, "disagree": 0}, "mean_difference": -0.138, "mean_absolute_difference_as_percent_of_the_mean_size": 7.2, "mean_absolute_difference_in_changes_between_members_as_percent_of_their_mean_size": 13.3}, "HSE06 against r²SCAN+rVV10": {"on_each_member's_sign": {"agree": 3, "disagree": 1}, "on_each_pair's_order": {"agree": 6, "disagree": 0}, "mean_difference": -0.963, "mean_absolute_difference_as_percent_of_the_mean_size": 50.5, "mean_absolute_difference_in_changes_between_members_as_percent_of_their_mean_size": 39.3}}}, {"quantity": "the energy to take off CX₄(g), in eV", "methods_and_checks": ["r²SCAN+rVV10. Each value is one local removal from the lowest structure that a search found, with ligands from within 5 Å. What stays behind was only relaxed, so a value is an upper bound, and can jump by several eV between members with the atom that was within reach and how well its hole heals. All the methods share those structures, so their agreement doesn't make such a jump a trend in etching. None has been checked against a measurement. RPBE, rev-vdW-DF2 and HSE06 are single points on the r²SCAN+rVV10 structures and lattice, and of those only rev-vdW-DF2 has dispersion. The cell keeps the untreated lattice, so a modified layer can be strained. Energies have no zero-point, thermal or spin–orbit terms, and none is a barrier."], "members": [{"member": "F", "note": "Bonds cut: 3 C–Si and 4 Si–F. It had none of its 4 ligands, and took 4 from other atoms.", "r²SCAN+rVV10": 9.86, "RPBE": 7.06, "rev-vdW-DF2": 8.66, "HSE06": 8.66}, {"member": "Cl", "note": "Bonds cut: 5 Si–Cl, 2 C–Si and 1 C–C. It had none of its 4 ligands, and took 4 from other atoms.", "r²SCAN+rVV10": 8.5, "RPBE": 6.5, "rev-vdW-DF2": 7.81, "HSE06": 7.75}, {"member": "Br", "note": "Bonds cut: 2 C–Si, 1 C–C and 4 Si–Br. It had none of its 4 ligands, and took 4 from other atoms.", "r²SCAN+rVV10": 7.43, "RPBE": 4.91, "rev-vdW-DF2": 6.63, "HSE06": 6.31}, {"member": "I", "note": "Bonds cut: 2 C–Si, 1 C–C and 5 Si–I. It had none of its 4 ligands, and took 4 from other atoms.", "r²SCAN+rVV10": 4.61, "RPBE": 1.17, "rev-vdW-DF2": 4.02, "HSE06": 3.17}], "agreement": {"margin": 0.03, "all methods": {"on_each_member's_sign": {"agree": 4, "disagree": 0}, "on_each_pair's_order": {"agree": 6, "disagree": 0}}, "RPBE against r²SCAN+rVV10": {"on_each_member's_sign": {"agree": 4, "disagree": 0}, "on_each_pair's_order": {"agree": 6, "disagree": 0}, "mean_difference": -2.69, "mean_absolute_difference_as_percent_of_the_mean_size": 35.4, "mean_absolute_difference_in_changes_between_members_as_percent_of_their_mean_size": 27.3}, "rev-vdW-DF2 against r²SCAN+rVV10": {"on_each_member's_sign": {"agree": 4, "disagree": 0}, "on_each_pair's_order": {"agree": 6, "disagree": 0}, "mean_difference": -0.82, "mean_absolute_difference_as_percent_of_the_mean_size": 10.8, "mean_absolute_difference_in_changes_between_members_as_percent_of_their_mean_size": 11.5}, "HSE06 against r²SCAN+rVV10": {"on_each_member's_sign": {"agree": 4, "disagree": 0}, "on_each_pair's_order": {"agree": 6, "disagree": 0}, "mean_difference": -1.13, "mean_absolute_difference_as_percent_of_the_mean_size": 14.8, "mean_absolute_difference_in_changes_between_members_as_percent_of_their_mean_size": 12.8}}}]}